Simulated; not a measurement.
{"formula": "CuFeRh4Se8", "space_group": "F-43m", "property": "band gap", "method": {"name": "HSE06, without phonons or spin–orbit coupling", "program": "dft", "known_error": "In our tests on 44 magnetic insulators of 3d metals, HSE06 missed the measured gap, mostly an edge of absorption, by 0.7 eV on average, and was usually too wide."}, "notes": ["Whether the gap is direct is judged in the zone of the magnetic cell, which is twice as large as the crystal's primitive cell and folds its bands.", "HSE06 can open a false gap in a magnetic chalcogenide, pnictide or intermetallic compound of V, Cr, Fe, Co or Ni that is really a metal, or make a real gap far too wide: in one of our tests three times the measured one.", "The remaining notes are on the crystal's structure and ground state.", "r²SCAN's large moments can open a gap in a chalcogenide or pnictide of Fe, Co or Ni that is really a metal, as FeSe is, though a real gap may also be over twice as wide.", "r²SCAN can choose the wrong magnetic order, or give one to a crystal that really has none."], "values": {"band_gap_eV": 0.95, "gap_type": "indirect", "least_direct_gap_eV": 1.05}, "structure": {"cell": {"a": 10.351}, "sites": [["Cu", "4a", 0, 0, 0], ["Fe", "4c", 0.25, 0.25, 0.25], ["Rh", "16e", 0.6264, 0.6264, 0.6264], ["Se", "16e", 0.3837, 0.3837, 0.3837], ["Se", "16e", 0.8646, 0.8646, 0.8646]], "relaxed_in": "r²SCAN", "starting_structure": "a calculated one from the Materials Project"}, "ground_state": {"method": "r²SCAN", "program": "dft", "energy_above_hull_meV_per_atom": 0, "band_gap_eV": 0.49, "magnetic_order": "antiferromagnetic"}, "run_times": {"this_property": ["HSE06 single point with band energies (28 atoms, 16 k-points, bands at 5 k-points, spin-polarised): 2.3 min on 32 vCPUs (AMD EPYC).", "PBEsol+U single point (28 atoms, 4 k-points, spin-polarised): 6.2 min on 4 vCPUs (AMD EPYC).", "PBEsol+U search for the lowest filling of the orbitals (28 atoms, 4 k-points, spin-polarised, light settings): 5.6 min on 16 vCPUs (AMD EPYC).", "PBEsol+U single point (28 atoms, 4 k-points, spin-polarised): 18 s on 4 vCPUs (AMD EPYC).", "HSE06 single point with band energies (28 atoms, 16 k-points, bands at 5 k-points, spin-polarised): 18 min on 32 vCPUs (AMD EPYC).", "Together these used 13 vCPU-hours."]}}